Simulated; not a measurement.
{"formula": "Sc2Mg2Ag2AuTl", "space_group": "P-4m2", "property": "electric field gradients and quadrupole couplings", "method": {"name": "r²SCAN", "program": "dft", "known_error": "These runs use's own PAW data, which differ from the ground state's."}, "notes": ["The gradients are for atoms at rest. Vzz is the tensor's principal value of largest size. A coupling is the size of eQVzz/h, for the isotope's tabulated quadrupole moment Q (Stone, IAEA, INDC(NDS)-0833, 2021). A site's number counts its element's sites in the structure's order.", "Spin–orbit coupling is left out, which can move the gradients at and beside Au and Tl. In our tests it moved some heavy elements' by next to nothing, and Bi's in Bi₂Se₃ by over half.", "We haven't compared a gradient at Tl with measurement, so the known error doesn't cover it."], "values": {"sites": {"Sc": {"Vzz_1e21_V_per_m2": -0.81, "asymmetry": 0.57, "isotope": "45Sc", "quadrupole_coupling_size_MHz": 4.33, "highest_NQR_line_MHz": 0.896}, "Mg": {"Vzz_1e21_V_per_m2": -0.32, "asymmetry": 0.05, "isotope": "25Mg", "quadrupole_coupling_size_MHz": 1.54, "highest_NQR_line_MHz": 0.461}, "Ag1": {"Vzz_1e21_V_per_m2": 0.59, "asymmetry": 0.0}, "Ag2": {"Vzz_1e21_V_per_m2": -0.53, "asymmetry": 0.0}, "Au": {"Vzz_1e21_V_per_m2": -0.81, "asymmetry": 0.0, "Vzz_axis": "along c", "isotope": "197Au", "quadrupole_coupling_size_MHz": 10.7, "highest_NQR_line_MHz": 5.36}, "Tl": {"Vzz_1e21_V_per_m2": 0.48, "asymmetry": 0.0}}}, "structure": {"cell": {"a": 4.779, "c": 6.844}, "sites": [["Sc", "2g", 0, 0.5, 0.2367], ["Mg", "2g", 0, 0.5, 0.7629], ["Ag", "1a", 0, 0, 0], ["Ag", "1c", 0.5, 0.5, 0.5], ["Au", "1b", 0.5, 0.5, 0], ["Tl", "1d", 0, 0, 0.5]], "relaxed_in": "r²SCAN", "starting_structure": "a calculated one from the Open Quantum Materials Database"}, "ground_state": {"method": "r²SCAN", "program": "dft", "energy_above_hull_meV_per_atom": 2, "magnetic_order": "none"}, "notes_on_the_results": {"notes": ["By Löwdin's projections in the DFT code, Au's d orbitals hold 9.67 electrons, and dxy + dx²−y² − (dxz + dyz)/2 − dz² is 0.00, with z along the axis of Vzz. These counts move charge from anions to cations, so they compare only between sites with like neighbours, and to about 0.03 electron. A positive imbalance makes Vzz more positive, but uneven p orbitals, which aren't counted, often outweigh it.", "The gradient at Au is less sure than the known error says. Those of linear gold(I) were 11 to 38% too small, and those of square-planar gold(III) up to 1.9 mm/s off, most of all where the measured one is near zero.", "At Sc, Mg, Ag1, Ag2 and Tl, a coarser mesh of k-points may change the gradient by up to a quarter, or by 0.04 × 10²¹ V/m² where it is small."]}, "run_times": {"this_property": ["r²SCAN single point with electric field gradients (8 atoms, 2,592 k-points): 1.7 min on 4 vCPUs (Intel Xeon).", "r²SCAN single point with electric field gradients on a coarser k-mesh as a check (8 atoms, 1,210 k-points): 1.7 min on 4 vCPUs (Intel Xeon).", "r²SCAN single point (8 atoms, 576 k-points): 55 s on 4 vCPUs (Intel Xeon).", "Together these used 17 vCPU-minutes."]}}